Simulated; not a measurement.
{"material": "amorphous Co₆₆Nb₁₈Ta₁₆", "nominal_atomic_percent": {"Co": 66.0, "Nb": 18.0, "Ta": 16.0}, "how_its_cells_were_made": "The learned potential PET-OMat-S 1.0 cooled 4 melts of about 100 atoms (starting temperature 2000 to 2300 K) at 15 to 18 K/ps, with its pressure corrected to DFT's, to 45% of their starting temperature, and then to 300 K in a few ps. VASP, in r²SCAN at one k-point, with collinear spin from a ferromagnetic start, then relaxed each glass's atoms and volume at 0 K. So fast a quench leaves more disorder than a real glass has, and the composition may really crystallise or unmix.", "cell": "Number 1 of 4. One cell's values scatter about the glass's.", "atoms_in_the_cell": {"Co": 66, "Nb": 18, "Ta": 16}, "structure": {"method": "A learned potential's quench, relaxed in r²SCAN by VASP.", "cubic_cell_side_angstrom": 10.958, "positions_angstrom": {"Co": [[2.46, 10.34, 1.6], [1.13, 9.97, 3.7], [10.35, 7.51, 7.1], [7.45, 1.89, 9.58], [2.59, 3.25, 0.06], [7.96, 4.69, 4.22], [10.32, 7.82, 4.76], [8.96, 2.86, 0.47], [3.15, 6.7, 8.5], [9.22, 0.88, 1.68], [4.8, 8.49, 9.07], [6.12, 10.81, 9.89], [6.49, 7.66, 7.01], [2.37, 2.55, 8.54], [1.98, 4.77, 8.28], [5.69, 6.36, 1.83], [4.04, 8.35, 1.43], [1.64, 8.59, 7.64], [4.04, 4.45, 9.6], [7.31, 4.42, 1.82], [0.77, 0.95, 5.35], [5.34, 10.55, 1.55], [9.37, 2.38, 5.04], [8.23, 9.62, 1.81], [1.06, 0.24, 7.67], [4.9, 3.9, 0.96], [9.79, 0.34, 6.72], [7.58, 0.43, 5.81], [2.97, 3.4, 2.54], [6.74, 4.13, 10.45], [6.48, 5.25, 6.33], [9.65, 3.9, 2.76], [3.23, 10.12, 8.33], [8.22, 8.8, 4.03], [2.1, 5.64, 10.52], [0.44, 6.94, 0.87], [7.99, 10.9, 8.28], [9.0, 3.79, 9.11], [10.3, 8.49, 2.59], [0.24, 9.54, 5.98], [10.59, 5.05, 7.68], [6.11, 8.59, 2.77], [8.41, 2.11, 7.4], [8.28, 10.49, 10.67], [0.86, 4.43, 1.39], [3.94, 5.81, 5.79], [5.04, 0.7, 5.17], [8.57, 4.23, 6.61], [7.95, 2.36, 3.12], [7.43, 8.66, 9.03], [7.29, 6.36, 10.76], [2.0, 8.03, 4.72], [1.83, 8.16, 2.36], [3.98, 7.12, 3.61], [4.49, 6.55, 10.73], [6.78, 3.79, 8.22], [8.54, 6.56, 5.62], [4.0, 10.27, 10.56], [6.03, 1.61, 7.5], [3.87, 3.01, 4.9], [10.37, 4.83, 5.26], [1.95, 3.78, 6.15], [5.21, 2.09, 3.03], [6.09, 9.4, 5.21], [2.45, 5.14, 4.11], [2.53, 10.16, 5.86]], "Nb": [[0.81, 3.11, 4.04], [0.42, 6.75, 9.23], [3.27, 1.32, 6.76], [1.4, 6.3, 6.29], [2.7, 1.04, 3.72], [6.68, 1.78, 0.93], [5.67, 6.18, 8.66], [4.01, 9.6, 3.75], [5.24, 4.56, 3.51], [4.38, 3.91, 7.19], [8.24, 6.82, 2.46], [0.2, 6.04, 3.18], [2.36, 8.39, 10.52], [4.7, 2.0, 9.52], [0.04, 10.09, 0.9], [10.32, 9.49, 8.73], [1.77, 0.61, 10.01], [6.85, 0.09, 3.47]], "Ta": [[3.01, 5.87, 1.71], [0.01, 2.62, 7.15], [9.48, 5.19, 0.43], [8.44, 9.05, 6.45], [6.61, 2.76, 5.41], [0.45, 3.63, 9.92], [5.67, 10.21, 7.42], [9.91, 1.21, 9.77], [9.23, 8.01, 10.96], [9.8, 10.87, 3.95], [3.99, 8.09, 6.49], [6.25, 7.03, 4.64], [0.61, 1.89, 1.42], [3.73, 1.44, 1.11], [6.27, 8.51, 0.27], [8.52, 6.38, 8.35]]}}, "density": {"method": "The volume that VASP's r²SCAN gave after the learned potential's quench.", "known_error": "Against 31 measured amorphous metals it was 3% high on average, and its root-mean-square error in a change was 9%.", "g_per_cm3": 10.7}}